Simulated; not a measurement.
{"formula": "VN", "space_group": "Fm-3m", "property": "magnetic order and moments", "units": {"net spin moment": "μB per formula unit", "spin moment of V": "μB"}, "notes": ["An atom's calculated moment is the spin within a sphere whose radius is about 0.4 of its shortest bond. That isn't what is measured: in an ionic crystal it leaves out part of the ion's spin, a tenth in one test. So no difference from a measured moment is worked out.", "The measured volume is a single paper's, mostly at room temperature, and other papers' can differ from it by 1 or 2%.", "A ground state's magnetic order is among collinear orders.", "A ground state's net spin moment is of the spins alone.", "A ground state's spin moment of V is of the spin within an atomic sphere.", "A hybrid's magnetic order is among a few collinear orders from r²SCAN's search.", "The starting structure is a measured one from the Crystallography Open Database, with 2 atoms in the primitive cell.", "The ground states with a U are in PBE+U (U = 2.4 eV on V).", "Each ground state has the lowest of a few collinear magnetic orders, which needn't be the real crystal's.", "A method without structure_from relaxed the crystal itself. Its time sums all of its runs on this crystal, with any search of magnetic orders. A method with structure_from starts from that ground state, whose runs its time leaves out, and so does one with relaxed_again_from, which then relaxes the crystal by its own method. Runs on elements and free atoms, which many crystals share, are mostly left out too. Machines differ, so like runs' times can differ severalfold. K-points are counted before symmetry."], "calculated": {"the local density approximation": [{"method": "LDA", "program": "our DFT code", "values": {"magnetic order": "none", "net spin moment": 0.0, "spin moment of V": 0.0}, "volume_above_measured_percent": -6.5, "vCPU_hours": 0.092, "longest_run": "Our DFT code, LDA relaxation (2 atoms, 5,488 k-points, spin-polarised, 5 steps): 24 s on 4 vCPUs (Intel Xeon)"}], "GGAs": [{"method": "AM05", "program": "VASP 6.6.1", "values": {"magnetic order": "none", "net spin moment": 0.0, "spin moment of V": 0.0}, "volume_above_measured_percent": -4.7}, {"method": "BLYP", "program": "our DFT code", "qualified_as": {"net spin moment": "in its own antiferromagnetic order"}, "values": {"magnetic order": "antiferromagnetic", "net spin moment": 0.0, "spin moment of V": 0.56}, "volume_above_measured_percent": 3.4, "vCPU_hours": 0.23, "longest_run": "Our DFT code, BLYP relaxation (2 atoms, 17×17×17 k-mesh, spin-polarised, 5 steps): 27 s on 4 vCPUs (Intel Xeon)"}, {"method": "PBE", "program": "VASP 6.6.1", "values": {"magnetic order": "none", "net spin moment": 0.0, "spin moment of V": 0.0}, "volume_above_measured_percent": -1.2}, {"method": "PBE", "program": "our DFT code", "values": {"magnetic order": "none", "net spin moment": 0.0, "spin moment of V": 0.0}, "volume_above_measured_percent": -1.2, "vCPU_hours": 0.25, "longest_run": "Our DFT code, PBE single point (8 atoms, 864 k-points, spin-polarised, light settings): 35 s on 4 vCPUs (Intel Xeon)"}, {"method": "PBEsol", "program": "our DFT code", "values": {"magnetic order": "none", "net spin moment": 0.0, "spin moment of V": 0.0}, "volume_above_measured_percent": -4.3, "vCPU_hours": 0.056, "longest_run": "Our DFT code, PBEsol relaxation (2 atoms, 17×17×17 k-mesh, spin-polarised, 4 steps): 9 s on 4 vCPUs (Intel Xeon)"}, {"method": "PBEsol", "program": "VASP 6.6.1", "values": {"magnetic order": "none", "net spin moment": 0.0, "spin moment of V": 0.0}, "volume_above_measured_percent": -4.3}, {"method": "revPBE", "program": "our DFT code", "qualified_as": {"net spin moment": "in its own antiferromagnetic order"}, "values": {"magnetic order": "antiferromagnetic", "net spin moment": 0.0, "spin moment of V": 0.48}, "volume_above_measured_percent": 0.7, "vCPU_hours": 0.24, "longest_run": "Our DFT code, revPBE relaxation (2 atoms, 17×17×17 k-mesh, spin-polarised, 5 steps): 27 s on 4 vCPUs (Intel Xeon)"}, {"method": "RPBE", "program": "our DFT code", "qualified_as": {"net spin moment": "in its own antiferromagnetic order"}, "values": {"magnetic order": "antiferromagnetic", "net spin moment": 0.0, "spin moment of V": 0.54}, "volume_above_measured_percent": 1.4, "vCPU_hours": 0.21, "longest_run": "Our DFT code, RPBE relaxation (2 atoms, 17×17×17 k-mesh, spin-polarised, 4 steps): 19 s on 4 vCPUs (Intel Xeon)"}], "GGAs with dispersion forces": [{"method": "BEEF-vdW", "program": "VASP 6.6.1", "qualified_as": {"net spin moment": "in its own antiferromagnetic order"}, "values": {"magnetic order": "antiferromagnetic", "net spin moment": 0.0, "spin moment of V": 0.57}, "volume_above_measured_percent": 0.2}, {"method": "optB86b-vdW", "program": "VASP 6.6.1", "values": {"magnetic order": "none", "net spin moment": 0.0, "spin moment of V": 0.0}, "volume_above_measured_percent": -2.6}, {"method": "optB88-vdW", "program": "VASP 6.6.1", "values": {"magnetic order": "none", "net spin moment": 0.0, "spin moment of V": 0.0}, "volume_above_measured_percent": -1.2}, {"method": "PBE+D3", "program": "our DFT code", "values": {"magnetic order": "none", "net spin moment": 0.0, "spin moment of V": 0.0}, "volume_above_measured_percent": -3.9, "vCPU_hours": 0.12, "longest_run": "Our DFT code, PBE+D3 single point (4 atoms, 1,728 k-points, spin-polarised, light settings): 23 s on 4 vCPUs (Intel Xeon)"}, {"method": "rev-vdW-DF2", "program": "VASP 6.6.1", "values": {"magnetic order": "none", "net spin moment": 0.0, "spin moment of V": 0.0}, "volume_above_measured_percent": -2.5}, {"method": "revPBE+D3", "program": "our DFT code", "values": {"magnetic order": "none", "net spin moment": 0.0, "spin moment of V": 0.0}, "volume_above_measured_percent": -5.3, "vCPU_hours": 0.1, "longest_run": "Our DFT code, revPBE+D3 relaxation (4 atoms, 1,134 k-points, spin-polarised, 4 steps): 16 s on 4 vCPUs (Intel Xeon)"}, {"method": "rVV10", "program": "VASP 6.6.1", "qualified_as": {"net spin moment": "in its own antiferromagnetic order"}, "values": {"magnetic order": "antiferromagnetic", "net spin moment": 0.0, "spin moment of V": 0.46}, "volume_above_measured_percent": 1.7}, {"method": "vdW-DF-cx", "program": "VASP 6.6.1", "values": {"magnetic order": "none", "net spin moment": 0.0, "spin moment of V": 0.0}, "volume_above_measured_percent": -3.5}, {"method": "vdW-DF2", "program": "VASP 6.6.1", "qualified_as": {"net spin moment": "in its own antiferromagnetic order"}, "values": {"magnetic order": "antiferromagnetic", "net spin moment": 0.0, "spin moment of V": 0.78}, "volume_above_measured_percent": 7.0}, {"method": "vdW-DF3-opt2", "program": "VASP 6.6.1", "values": {"magnetic order": "none", "net spin moment": 0.0, "spin moment of V": 0.0}, "volume_above_measured_percent": -2.8}], "meta-GGAs": [{"method": "LAK", "program": "VASP 6.6.1", "qualified_as": {"net spin moment": "in its own antiferromagnetic order"}, "values": {"magnetic order": "antiferromagnetic", "net spin moment": 0.0, "spin moment of V": 1.28}, "volume_above_measured_percent": 4.9}, {"method": "MS2", "program": "VASP 6.6.1", "qualified_as": {"net spin moment": "in its own antiferromagnetic order"}, "notes": ["In our tests on magnetic metals, MS2's runs in VASP on one structure settled in states up to 0.17 eV per atom apart."], "values": {"magnetic order": "antiferromagnetic", "net spin moment": 0.0, "spin moment of V": 1.08}, "volume_above_measured_percent": 1.3}, {"method": "revTPSS", "program": "VASP 6.6.1", "qualified_as": {"net spin moment": "in its own antiferromagnetic order"}, "values": {"magnetic order": "antiferromagnetic", "net spin moment": 0.0, "spin moment of V": 0.54}, "volume_above_measured_percent": -1.7}, {"method": "r²SCAN", "program": "our DFT code", "qualified_as": {"net spin moment": "in its own antiferromagnetic order"}, "notes": ["In our tests r²SCAN made most magnetic metals' net moments too large, a few by over half. A weak moment can be several times too large, and even a large one may not be real."], "values": {"magnetic order": "antiferromagnetic", "net spin moment": 0.0, "spin moment of V": 1.05}, "volume_above_measured_percent": 1.1, "vCPU_hours": 1.9, "longest_run": "Our DFT code, r²SCAN relaxation (8 atoms, 3,456 k-points, spin-polarised, 8 steps): 1.8 min on 16 vCPUs (AMD EPYC)"}, {"method": "r²SCAN", "program": "VASP 6.6.1", "qualified_as": {"net spin moment": "in its own antiferromagnetic order"}, "notes": ["In our tests r²SCAN made most magnetic metals' net moments too large, a few by over half. A weak moment can be several times too large, and even a large one may not be real."], "caution": "Some of these results are doubtful; see the notes after them.", "values": {"magnetic order": "antiferromagnetic", "net spin moment": 0.0, "spin moment of V": 1.06}, "volume_above_measured_percent": 1.3, "notes_on_the_results": {"notes": ["The order that is lowest in the list has no final run to set against this one, so the pattern of the opposed spins is in doubt."]}}, {"method": "r²SCAN", "program": "ABINIT 10.8.3", "qualified_as": {"net spin moment": "in its own antiferromagnetic order"}, "notes": ["In our tests r²SCAN made most magnetic metals' net moments too large, a few by over half. A weak moment can be several times too large, and even a large one may not be real."], "values": {"magnetic order": "antiferromagnetic", "net spin moment": 0.0, "spin moment of V": 1.08}, "volume_above_measured_percent": 2.1}, {"method": "r²SCAN+D3", "program": "our DFT code", "qualified_as": {"net spin moment": "in its own antiferromagnetic order"}, "notes": ["In our tests, without D3, r²SCAN made most magnetic metals' net moments too large, a few by over half. A weak moment can be several times too large, and even a large one may not be real."], "values": {"magnetic order": "antiferromagnetic", "net spin moment": 0.0, "spin moment of V": 1.02}, "volume_above_measured_percent": -0.4, "vCPU_hours": 4.3, "longest_run": "Our DFT code, r²SCAN+D3 relaxation (8 atoms, 3,456 k-points, spin-polarised, 7 steps): 5.9 min on 16 vCPUs (Intel Xeon)"}, {"method": "r²SCAN+D4", "program": "our DFT code", "qualified_as": {"net spin moment": "in its own antiferromagnetic order"}, "notes": ["In our tests, without D4, r²SCAN made most magnetic metals' net moments too large, a few by over half. A weak moment can be several times too large, and even a large one may not be real."], "caution": "Some of these results are doubtful; see the notes after them.", "values": {"magnetic order": "antiferromagnetic", "net spin moment": 0.0, "spin moment of V": 1.03}, "volume_above_measured_percent": 0.0, "vCPU_hours": 2.2, "longest_run": "Our DFT code, r²SCAN+D4 relaxation (8 atoms, 3,456 k-points, spin-polarised, 8 steps): 2.9 min on 16 vCPUs (AMD EPYC)", "notes_on_the_results": {"notes": ["The order that is lowest in the list has no final run to set against this one, so the pattern of the opposed spins is in doubt."]}}, {"method": "r²SCAN+rVV10", "program": "our DFT code", "qualified_as": {"net spin moment": "in its own antiferromagnetic order"}, "notes": ["In our tests, without rVV10, r²SCAN made most magnetic metals' net moments too large, a few by over half. A weak moment can be several times too large, and even a large one may not be real."], "caution": "Some of these results are doubtful; see the notes after them.", "values": {"magnetic order": "antiferromagnetic", "net spin moment": 0.0, "spin moment of V": 1.03}, "volume_above_measured_percent": 0.4, "vCPU_hours": 4.5, "longest_run": "Our DFT code, r²SCAN+rVV10 relaxation (8 atoms, 588 k-points, spin-polarised, 9 steps): 5.7 min on 16 vCPUs (Intel Xeon)", "notes_on_the_results": {"notes": ["The order that is lowest in the list has no final run to set against this one, so the pattern of the opposed spins is in doubt."]}}, {"method": "r²SCAN-L", "program": "VASP 6.6.1", "qualified_as": {"net spin moment": "in its own antiferromagnetic order"}, "values": {"magnetic order": "antiferromagnetic", "net spin moment": 0.0, "spin moment of V": 0.91}, "volume_above_measured_percent": 0.9}, {"method": "SCAN", "program": "VASP 6.6.1", "qualified_as": {"net spin moment": "in its own antiferromagnetic order"}, "values": {"magnetic order": "antiferromagnetic", "net spin moment": 0.0, "spin moment of V": 1.11}, "volume_above_measured_percent": 1.3}], "functionals with a Hubbard U": [{"method": "PBE+U", "program": "our DFT code", "qualified_as": {"net spin moment": "in its own antiferromagnetic order"}, "caution": "Some of these results are doubtful; see the notes after them.", "values": {"magnetic order": "antiferromagnetic", "net spin moment": 0.0, "spin moment of V": 1.37}, "volume_above_measured_percent": 7.2, "vCPU_hours": 2.3, "longest_run": "Our DFT code, PBE+U relaxation (4 atoms, 5,632 k-points, spin-polarised, 4 steps): 85 s on 16 vCPUs (Intel Xeon)", "notes_on_the_results": {"notes": ["Its relaxed structure has space group I4/mmm.", "By our own fit to the orders' energies, the couplings compete. So a non-collinear order, which this search leaves out, may be lower on the undistorted crystal, although this order's distortion can make up for that."]}}], "hybrid functionals": [{"method": "B3LYP", "program": "our DFT code", "qualified_as": {"magnetic order": "its energy against the other sort of order wasn't established", "net spin moment": "in its own antiferromagnetic order"}, "values": {"magnetic order": "antiferromagnetic", "net spin moment": 0.0, "spin moment of V": 1.35}, "volume_above_measured_percent": 6.6, "vCPU_hours": 42, "longest_run": "Our DFT code, B3LYP single point (4 atoms, 1,728 k-points, spin-polarised): 28 min on 16 vCPUs (AMD EPYC)", "notes_on_the_results": {"notes": ["Its relaxed structure has space group I4/mmm."]}}, {"method": "HSE06", "program": "our DFT code", "qualified_as": {"magnetic order": "its energy against the other sort of order wasn't established", "net spin moment": "in its own antiferromagnetic order"}, "values": {"magnetic order": "antiferromagnetic", "net spin moment": 0.0, "spin moment of V": 1.34}, "volume_above_measured_percent": 3.6, "vCPU_hours": 91, "longest_run": "Our DFT code, HSE06 single point with band energies (8 atoms, 245 k-points, bands at 2 k-points, spin-polarised): 1.9 h on 16 vCPUs (Intel Xeon)"}, {"method": "HSE06+D3", "program": "our DFT code", "qualified_as": {"magnetic order": "its energy against the other sort of order wasn't established", "net spin moment": "in its own antiferromagnetic order"}, "values": {"magnetic order": "antiferromagnetic", "net spin moment": 0.0, "spin moment of V": 1.3}, "volume_above_measured_percent": -0.1, "vCPU_hours": 255, "longest_run": "Our DFT code, HSE06+D3 single point (4 atoms, 1,728 k-points, spin-polarised): 6.7 h on 16 vCPUs (AMD EPYC)"}, {"method": "HSEsol", "program": "our DFT code", "qualified_as": {"magnetic order": "its energy against the other sort of order wasn't established", "net spin moment": "in its own antiferromagnetic order"}, "values": {"magnetic order": "antiferromagnetic", "net spin moment": 0.0, "spin moment of V": 1.29}, "volume_above_measured_percent": 0.8, "vCPU_hours": 159, "longest_run": "Our DFT code, HSEsol single point with band energies (8 atoms, 245 k-points, bands at 2 k-points, spin-polarised): 3.9 h on 16 vCPUs (Intel Xeon)"}, {"method": "PBE0", "program": "our DFT code", "qualified_as": {"magnetic order": "its energy against the other sort of order wasn't established", "net spin moment": "in its own antiferromagnetic order"}, "values": {"magnetic order": "antiferromagnetic", "net spin moment": 0.0, "spin moment of V": 1.35}, "volume_above_measured_percent": 3.7, "vCPU_hours": 164, "longest_run": "Our DFT code, PBE0 single point with band energies (8 atoms, 245 k-points, bands at 8 k-points, spin-polarised): 3.0 h on 16 vCPUs (AMD EPYC)"}, {"method": "r²SCAN0", "program": "our DFT code", "qualified_as": {"magnetic order": "its energy against the other sort of order wasn't established", "net spin moment": "in its own antiferromagnetic order"}, "values": {"magnetic order": "antiferromagnetic", "net spin moment": 0.0, "spin moment of V": 1.43}, "volume_above_measured_percent": 4.6, "vCPU_hours": 251, "longest_run": "Our DFT code, r²SCAN0 single point (4 atoms, 1,728 k-points, spin-polarised): 14 h on 16 vCPUs (Intel Xeon)"}, {"method": "r²SCANh", "program": "our DFT code", "qualified_as": {"magnetic order": "its energy against the other sort of order wasn't established", "net spin moment": "in its own antiferromagnetic order"}, "values": {"magnetic order": "antiferromagnetic", "net spin moment": 0.0, "spin moment of V": 1.3}, "volume_above_measured_percent": 3.4, "vCPU_hours": 256, "longest_run": "Our DFT code, r²SCANh single point, stopped by an error (4 atoms, 1,728 k-points, spin-polarised): 4.6 h on 16 vCPUs (AMD EPYC)", "notes_on_the_results": {"notes": ["Its relaxed structure has space group I4/mmm."]}}]}}